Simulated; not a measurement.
{"formula": "RbSrVBr6", "space_group": "P-31c", "property": "magnetic ordering temperature, exchange couplings and magnons", "method": {"name": "r²SCAN+U+rVV10 (U = 1 eV on V) fit to collinear orders' energies, with a classical Monte Carlo", "program": "The DFT code and UppASD 6.0.2", "known_error": "On oxides and fluorides with a U it was mostly too low, and came within a quarter of the measured ordering temperature for 7 of 9 in our first test but only 1 of 11 in a second, where it gave 0.1 to 2 times the measured one, and it was far too high for a ferromagnetic iodide."}, "notes": ["These values belong to the calculated collinear order, which may well not be the real one, and another order would have others.", "The couplings are from the energies of collinear orders, with the relaxed crystal held. 9 runs were made, in cells of up to 36 atoms. The k-meshes have 9 to 18 points.", "The Curie–Weiss temperature is much rougher than an ordering temperature, and can have the wrong sign where couplings compete.", "A coupling's neighbours are the number of such pairs that an atom of its first site has, on average.", "With the same couplings, quantum spins S would have mean-field and Curie–Weiss temperatures (S + 1)/S times as large as these classical ones.", "With a U the couplings and magnons may still be too strong. Classical spins order too low, which can hide that in the temperature.", "The remaining notes are on the crystal's structure and ground state.", "In our tests on five chlorides and bromides, the gap in r²SCAN with a U was up to 1.5 eV too narrow.", "r²SCAN+U+rVV10 can choose the wrong magnetic order, or give one to a crystal that really has none."], "caution": "The crystal's structure or ground state is in some doubt; see the notes after the results.", "values": {"curie_temperature_K": 0.77, "mean_field_temperature_K": 1.0, "curie_weiss_temperature_K": 1.0, "model_keeps_the_order": true, "magnon_bandwidth_meV": 0.49, "spin_wave_stiffness_meV_Å2": 2.3, "exchange_stiffness_pJ_per_m": 0.01, "mean_spins_with_what_they_induce_μB": {"V": 2.0}, "chief_couplings": [{"pair": "V–V", "distance_Å": 7.41, "neighbours": 6, "J_meV": 0.0}, {"pair": "V–V", "distance_Å": 8.05, "neighbours": 6, "J_meV": 0.04}]}, "structure": {"cell": {"a": 7.415, "c": 13.626}, "sites": [["Rb", "2b", 0, 0, 0], ["Sr", "2c", "1/3", "2/3", 0.25], ["V", "2d", "2/3", "1/3", 0.25], ["Br", "12i", 0.0477, 0.392, 0.6397]], "relaxed_in": "r²SCAN+U+rVV10 (U = 1 eV on V)", "starting_structure": "a calculated one from the Alexandria database"}, "ground_state": {"method": "r²SCAN+U+rVV10", "program": "dft", "energy_above_hull_meV_per_atom": 72, "magnetic_order": "ferromagnetic", "kind_of_order_is_decided_in_this_method": false}, "notes_on_the_results": {"notes": ["They are fitted to E = −Σ J e·e over pairs of unit vectors, so a positive J favours parallel spins. There are 2 couplings, out to 8.0 Å, which take in those of longer bonds. The fit misses the energies by 0.00 meV per spin, where those energies span 0.25 meV per spin.", "All of one atom's couplings add up to: V +0.27 meV.", "In the model this order is stable against every small turn, so no spiral, canting or other order lies lower.", "The magnons are from linear spin-wave theory without anisotropy. Their stiffness is the geometric mean of three principal values that run from 1.4 to 5.7 meV Å².", "The remaining notes are on the crystal's structure and ground state.", "The magnetic order is undecided, since the lowest states are too close to rank with confidence. The spins lie 7.4 Å or more apart and hardly couple, so they would be paramagnetic at all but the lowest temperatures."]}, "run_times": {"this_property": ["r²SCAN+U+rVV10 single point, 2 runs (18 atoms, 18 k-points, spin-polarised): 34 to 45 s each on 4 vCPUs (Intel Xeon).", "r²SCAN+U+rVV10 single point, 7 runs (36 atoms, spin-polarised): from 10 s (9 k-points) to 46 s (12 k-points) on 16 vCPUs (Intel Xeon), summing to 3.0 min.", "UppASD, classical Heisenberg Monte Carlo temperature scan with the model's ground state and spin waves (2 spins and 12 couplings per cell, supercells of some thousands of spins): 17 s on 16 vCPUs (AMD EPYC).", "Together these used 57 vCPU-minutes."]}}